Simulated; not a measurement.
{"formula": "BaV10O17", "space_group": "C2/c", "property": "relaxed structure and formation energy", "method": {"name": "r²SCAN+U (U = 1 eV on V)", "program": "dft", "known_error": "On oxides and halides with a U in our tests, it missed measured formation enthalpies by 0.03 eV per atom and volumes by 1% on average. Its competing phases and elements may have used any of our builds. Put on one zero, their energies agreed within 0.13 meV per atom in nine of ten, but about one magnetic run in fifty ended in another state."}, "notes": ["A learned potential took the relaxation's first steps, and DFT finished it. No distortion of lower symmetry was looked for, except any that an order of spins or orbitals brings, so the crystal may be unstable against one.", "The hull is built from a list of measured and predicted phases of these elements, in the same method. Most of those were relaxed by a learned potential and then loosely by DFT, which in a few left the potential's cell as it was.", "The energies of the metals with a U, and of O₂, F₂ and Cl₂, each have a shift that is fitted to measured formation enthalpies.", "A label such as V1 counts that element's sites, in the structure's order.", "The formation energy is relative to bcc Ba, V's fitted energy and O₂'s fitted energy.", "Our list of phases has no other structure of this formula, so none was compared.", "The relaxed crystal is itself among the listed phases, one from the Materials Project.", "In our tests on oxides, the gap in r²SCAN with a U missed measured ones by 0.5 eV on average, and was about as often too wide as too narrow.", "r²SCAN+U can choose the wrong magnetic order, or give one to a crystal that really has none."], "caution": "Some of these results are doubtful; see the notes after them.", "structure": {"cell": {"a": 18.831, "b": 5.963, "c": 14.054, "beta": 129.77}, "sites": [["Ba", "4e", 0, 0.1212, 0.25], ["V", "8f", 0.0889, 0.3694, 0.1026], ["V", "8f", 0.0919, 0.3692, 0.9148], ["V", "8f", 0.093, 0.1234, 0.5926], ["V", "8f", 0.2283, 0.3784, 0.8805], ["V", "8f", 0.233, 0.1256, 0.3922], ["O", "4e", 0, 0.6287, 0.25], ["O", "8f", 0.0347, 0.1346, 0.9619], ["O", "8f", 0.0404, 0.3886, 0.4633], ["O", "8f", 0.1289, 0.1176, 0.2121], ["O", "8f", 0.1427, 0.3709, 0.7192], ["O", "8f", 0.1741, 0.137, 0.9194], ["O", "8f", 0.1739, 0.3904, 0.4184], ["O", "8f", 0.1943, 0.3674, 0.1025], ["O", "8f", 0.2019, 0.1283, 0.6076]], "relaxed_in": "r²SCAN+U (U = 1 eV on V)", "before_relaxation": {"source": "a calculated one from the Materials Project", "space_group": "C2/c", "cell": {"a": 19.305, "b": 6.037, "c": 14.372, "beta": 129.82}, "sites": [["Ba", "4e", 0, 0.1195, 0.25], ["V", "8f", 0.0887, 0.3721, 0.104], ["V", "8f", 0.0906, 0.37, 0.9143], ["V", "8f", 0.0935, 0.1217, 0.5941], ["V", "8f", 0.2293, 0.3774, 0.8805], ["V", "8f", 0.2317, 0.1272, 0.3904], ["O", "4e", 0, 0.6273, 0.25], ["O", "8f", 0.0344, 0.1371, 0.9621], ["O", "8f", 0.041, 0.3879, 0.4629], ["O", "8f", 0.1287, 0.1199, 0.2149], ["O", "8f", 0.1433, 0.3697, 0.722], ["O", "8f", 0.1739, 0.1412, 0.9198], ["O", "8f", 0.1753, 0.3934, 0.4191], ["O", "8f", 0.1947, 0.3697, 0.1024], ["O", "8f", 0.2032, 0.1241, 0.6105]]}}, "values": {"formation_energy_eV_per_atom": -2.607, "energy_above_hull_meV_per_atom": 0, "band_gap_eV": 0.84, "gap_is_direct": false, "least_direct_gap_eV": 0.85, "density_g_per_cm3": 5.03, "volume_Å3_per_atom": 10.83, "magnetic_order": "ferrimagnetic", "kind_of_order_is_decided_in_this_method": false, "net_moment_μB_per_formula_unit": 10.0, "dimensions_of_bonding": 3, "is_polar": false, "nearest_neighbours_Å": {"V–O": 1.75, "Ba–O": 2.8}, "neighbours": {"Ba": "12 O at 2.80 to 3.03 Å [BaO₁₂ cuboctahedron]", "V1, V3 and V5": "6 O at 1.91 to 2.12 Å [VO₆ octahedron, uneven bonds, angles 80 to 102°]", "V2": "6 O (1 at 1.80 and 5 at 2.04 to 2.11 Å) [VO₆ octahedron, uneven bonds, angles 80 to 99°]", "V4": "6 O at 1.75 to 2.16 Å [VO₆ octahedron, uneven bonds, angles 77 to 99°]", "O1": "2 V at 1.80 Å (179° apart) and 2 Ba at 2.94 and 3.03 Å", "O2, O3 and O6": "4 V at 1.98 to 2.16 Å and 1 Ba at 2.97 to 3.03 Å", "O4": "3 V (1 at 1.93, 1 at 1.97 and 1 at 1.98 Å) and 1 Ba at 2.80 Å", "O5": "3 V (1 at 1.75, 1 at 2.00 and 1 at 2.02 Å)", "O7": "4 V at 1.98 to 2.10 Å and 1 Ba at 3.00 Å", "O8": "4 V at 1.97 to 2.04 Å", "O9": "3 V (1 at 1.91 and 2 at 1.92 Å)"}, "shortest_distances_of_other_pairs_Å": {"V–V": 2.68, "Ba–V": 3.43}, "lowest_mixture_of_other_formulas": [{"formula": "V2O3", "space_group": "C2/c", "share_of_atoms": 0.655, "formation_energy_eV_per_atom": -2.517, "structure_is_from": "the Materials Project"}, {"formula": "V3O5", "space_group": "P-1", "share_of_atoms": 0.191, "formation_energy_eV_per_atom": -2.519, "structure_is_from": "the Materials Project"}, {"formula": "Ba3V2O8", "space_group": "R-3m", "share_of_atoms": 0.155, "formation_energy_eV_per_atom": -3.077, "structure_is_from": "the Materials Project"}], "energy_above_that_mixture_meV_per_atom": -3}, "notes_on_the_results": {"notes": ["Through its 12 O, Ba shares faces with 6 V, edges with 6 V, and corners with 2 Ba and 12 V. Through its 6 O, each V shares faces with 0 to 2 Ba and 0 to 1 V, edges with 0 to 2 Ba and 3 to 6 V, and corners with 0 to 3 Ba and 4 to 7 V (V–O–V 124 to 179°).", "The magnetic order is undecided, since the lowest states are too close to rank with confidence.", "Occupations of the d shells' natural orbitals, out of 1 for each spin, with U = 1 eV on V: V1, majority 0.97, 0.91, 0.29, 0.23, 0.18 and minority 0.23, 0.21, 0.12, 0.08, 0.07; V2, majority 0.97, 0.83, 0.40, 0.27, 0.20 and minority 0.23, 0.19, 0.12, 0.10, 0.07; V3, majority 0.98, 0.92, 0.30, 0.23, 0.16 and minority 0.23, 0.20, 0.11, 0.08, 0.07; V4, majority 0.98, 0.41, 0.35, 0.29, 0.26 and minority 0.28, 0.26, 0.15 × 2, 0.10. Other sites are left out.", "The electrons with a U may settle in several states, and this is the lowest that a search found in this cell.", "The band gap is indirect, from Γ to a point near k = (0.99, 0, −0.23). Both edges of the gap belong to the majority spin. The least direct gap within one spin lies at the zone-boundary point k = (1, 0, 0). Here k is in the reciprocal axes of the conventional cell."]}, "run_times": {"relaxation_and_ground_state": ["The learned potential PET-OMat, first guess at the structure, which DFT may not use (56 atoms): 11 s on 4 vCPUs (AMD EPYC).", "r²SCAN+U single point, 87 runs: from 17 s (56 atoms, 30 k-points, light settings) to 3.8 min (56 atoms, 80 k-points, spin-polarised) on 16 vCPUs (AMD EPYC), summing to 1.8 h.", "r²SCAN+U single point (56 atoms, 24 k-points, spin-polarised): 64 s on 4 vCPUs (AMD EPYC).", "r²SCAN+U single point (112 atoms, 40 k-points, spin-polarised): 7 s on one H100 GPU.", "r²SCAN+U search for the lowest filling of the orbitals (56 atoms, 5 k-points, spin-polarised, light settings): 2.1 min on 16 vCPUs (AMD EPYC).", "r²SCAN+U search for the lowest filling of the orbitals (56 atoms, 5 k-points, spin-polarised, light settings): 2.1 min on 4 vCPUs (AMD EPYC).", "r²SCAN+U relaxation, 8 runs (spin-polarised): from 89 s (56 atoms, 30 k-points, 7 steps) to 4.1 min (56 atoms, 30 k-points, 8 steps) on 16 vCPUs, summing to 22 min.", "r²SCAN+U relaxation (112 atoms, 18 k-points, spin-polarised, 8 steps): 10 s on one H100 GPU.", "r²SCAN+U single point with band energies, 2 runs (56 atoms, 80 k-points, spin-polarised): 1.8 min (bands at 27 k-points) and 3.3 min (bands at 86 k-points) on 16 vCPUs (AMD EPYC).", "Together these used 37 vCPU-hours and 17 s of an H100."]}}